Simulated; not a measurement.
{"formula": "BaNi2SbAs", "space_group": "P4/nmm", "property": "plasma frequency and Fermi velocity", "method": {"name": "r²SCAN", "program": "The DFT code and BoltzTraP2 26.3.1", "known_error": "In our tests on 28 metals, its plasma frequencies missed the measured ones by 13% in the median and were mostly too high, most of all in the magnets Fe and FeSn, at 1.7 and 2.6 times the measured."}, "notes": ["The sums over the Fermi surface are at 300 K, without spin–orbit coupling. The plasma frequency is Drude's, unscreened. All electrons are taken to have one mean free path λ, which isn't calculated. Correlations that make electrons heavier are left out."], "caution": "Some of these results are doubtful; see the notes after them.", "structure": {"origin_choice": 2, "cell": {"a": 4.47, "c": 10.268}, "sites": [["Ba", "2c", 0.25, 0.25, 0.2611], ["Ni", "2a", 0.75, 0.25, 0], ["Ni", "2c", 0.25, 0.25, 0.5949], ["Sb", "2c", 0.25, 0.25, 0.8764], ["As", "2b", 0.75, 0.25, 0.5]], "relaxed_in": "r²SCAN", "starting_structure": "a calculated one from the Open Quantum Materials Database"}, "values": {"plasma_frequency_eV": 3.92, "rms_fermi_velocity_1e5_m_per_s": 4.25, "resistivity_times_mean_free_path_1e-16_ohm_m2": 14.8, "lowest_plasma_frequency_eV": 1.77, "highest_plasma_frequency_eV": 4.63, "resistivity_times_mean_free_path_along_best_axis_1e-16_ohm_m2": 10.8, "resistivity_times_mean_free_path_along_worst_axis_1e-16_ohm_m2": 60.1}, "ground_state": {"method": "r²SCAN", "program": "dft", "energy_above_hull_meV_per_atom": 93, "magnetic_order": "none"}, "notes_on_the_results": {"notes": ["The plasma frequency is 4.63 eV in the ab plane and 1.77 along c, with a root mean square of 3.92. On their own k-mesh, these sums have 0.67 states per eV and atom at the Fermi level.", "The resistivity times λ is 10.8 × 10⁻¹⁶ Ω m² in the ab plane and 60.1 along c, with a harmonic mean of 14.8.", "A check of the slopes at some points suggests that the interpolation makes the plasma frequency about 4% too low."]}, "run_times": {"this_property": ["r²SCAN single point with band energies (10 atoms, 256 k-points, bands at 50 k-points): 36 s on 4 vCPUs (Intel Xeon).", "r²SCAN single point with band energies, 24 runs (10 atoms, 256 k-points): from 13 s (bands at 252 k-points) to 77 s (bands at 320 k-points) on 16 vCPUs, summing to 15 min.", "BoltzTraP2, band interpolation and Boltzmann transport, 5 runs (10 atoms, 6 bands): from 4 s (50 irreducible k-points) to 17 s (1,650 irreducible k-points) on 4 vCPUs (AMD EPYC), summing to 40 s.", "BoltzTraP2, band interpolation and Boltzmann transport, 2 runs (10 atoms, 6 bands): 77 s (4,356 irreducible k-points) and 12 min (11,700 irreducible k-points) on 32 vCPUs (AMD EPYC).", "Together these used 11 vCPU-hours."]}}